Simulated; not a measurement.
{"formula": "Li4ZrTiO6", "space_group": "C2", "property": "Bader charges", "method": {"name": "r²SCAN, with Bader's analysis of the density", "program": "our DFT code", "known_error": "In our tests on over 100 crystals, our DFT code's and VASP's mean charges of an element differed by 0.01 e in the median, and by about 0.3 e at most, in perchlorates, where our DFT code's match a calculation with all the electrons."}, "notes": ["A Bader charge is not an oxidation state: in a salt it's usually smaller, and in an alloy it also counts how the atoms share the space.", "Our own script averages the atoms' charges, and gives any maximum of the density on a bond between two like atoms of a non-metal or metalloid to those atoms.", "The remaining notes are on the crystal's structure and ground state.", "In a wide-gap oxide of Ti, V, Nb, Ta, Mo or W, the gap in r²SCAN is typically 0 to 15% below the measured edge of absorption, by our tests."], "values": {"mean_charges_e": {"Li": 0.9, "Zr": 2.59, "Ti": 2.29, "O": -1.42}, "mean_basin_volumes_Å3": {"Li": 3.1, "Zr": 9.8, "Ti": 6.7, "O": 14.4}}, "structure": {"cell": {"a": 5.229, "b": 9.084, "c": 5.127, "beta": 109.44}, "sites": [["Li", "2a", 0, 0, 0], ["Li", "2a", 0, 0.3149, 0], ["Li", "2a", 0, 0.6879, 0], ["Li", "2b", 0, 0.1654, 0.5], ["Zr", "2b", 0, 0.4992, 0.5], ["Ti", "2b", 0, 0.834, 0.5], ["O", "4c", 0.2226, 0.6719, 0.7354], ["O", "4c", 0.2364, 0.837, 0.2709], ["O", "4c", 0.2385, 0.982, 0.7298]], "relaxed_in": "r²SCAN", "starting_structure": "a calculated one from the Open Quantum Materials Database"}, "ground_state": {"method": "r²SCAN", "program": "our DFT code", "energy_above_hull_meV_per_atom": 22, "magnetic_order": "none"}, "run_times": {"this_property": ["Our DFT code, r²SCAN single point with Bader charges (12 atoms, 336 k-points): 26 s on 4 vCPUs (Intel Xeon)."]}}